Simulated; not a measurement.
{"formula": "Rb2Na2PaSe4", "space_group": "C2/m", "property": "magnetic ground state among collinear orders", "method": {"name": "r²SCAN+rVV10", "program": "dft", "known_error": "On compounds of Ce, Yb and the actinides in our tests, it told rightly whether a magnet has a net moment or is an antiferromagnet in 29 of 41, and gave moments to 30 of 43 that have no magnetic order. Its competing phases and elements may have used any of our builds. Put on one zero, their energies agreed within 0.13 meV per atom in nine of ten, but about one magnetic run in fifty ended in another state."}, "notes": ["The moments are spins alone, and a site's is that within a sphere whose radius is about 0.4 of its atom's shortest bond.", "The values with spin–orbit coupling rest on a further run, with no atom moved and the spins started along c. All the others leave it out.", "Few compounds of Pa have been made, so a missing competing phase is likelier than usual.", "A partly filled 5f shell has several states in r²SCAN, and a calculation can end in one that is up to 0.1 eV per atom above the lowest, with another gap and another ranking of the magnetic orders.", "The moments on protactinium are the spins alone, without the orbital moment, which opposes the spin and is usually as large or larger. The real moments on protactinium, and their order, may be quite different, or they may vanish.", "r²SCAN puts the filled 5f levels of protactinium too high and the empty ones too low, so the real gap may be much wider than r²SCAN's.", "With spin–orbit coupling a gap in r²SCAN+rVV10 is usually too narrow, so it needn't be nearer the real one than the gap without."], "caution": "Some of these results are doubtful; see the notes after them.", "values": {"magnetic_order": "antiferromagnetic", "kind_of_order_is_decided_in_this_method": true, "net_moment_μB_per_formula_unit": 0.0, "site_moments_μB": {"Pa": [1.0, -1.0]}, "with_spin_orbit": {"sizes_of_spin_moments_μB": {"Pa": 0.91}}, "without_it_on_the_same_k_points": {"sizes_of_spin_moments_μB": {"Pa": 1.0}}, "list_of_orders": [{"order": "the ground state's order (spins opposed in all of the Pa–Pa pairs at 4.43 Å, all at 8.10 Å and half at 8.48 Å)", "energy_meV_per_magnetic_atom": -1.9}, {"order": "spins opposed in all of the Pa–Pa pairs at 4.43 Å, none at 8.10 Å and half at 8.48 Å", "energy_meV_per_magnetic_atom": -1.3}, {"order": "spins opposed in none of the Pa–Pa pairs at 4.43 Å, all at 8.10 Å and none at 8.48 Å", "energy_meV_per_magnetic_atom": -0.2}, {"order": "spins opposed in none of the Pa–Pa pairs at 4.43 Å, all at 8.10 Å and all at 8.48 Å", "energy_meV_per_magnetic_atom": -0.1}, {"order": "parallel spins", "energy_meV_per_magnetic_atom": 0}]}, "structure": {"cell": {"a": 16.365, "b": 4.428, "c": 8.103, "beta": 111.42}, "sites": [["Rb", "4i", 0.1375, 0, 0.5587], ["Na", "4i", 0.3194, 0, 0.0246], ["Pa", "2a", 0, 0, 0], ["Se", "4i", 0.1882, 0, 0.1829], ["Se", "4i", 0.4946, 0, 0.2345]], "relaxed_in": "r²SCAN+rVV10", "starting_structure": "a calculated one from the Alexandria database"}, "ground_state": {"method": "r²SCAN+rVV10", "program": "dft", "energy_above_hull_meV_per_atom": 46}, "notes_on_the_results": {"notes": ["By their coarse meshes of k-points, the list's energies can be several meV off.", "Spins are opposed in all of the Pa–Pa pairs at 4.43 Å. The spins form alternating (1 1 −1) layers, 3.9 Å apart.", "This is the lowest state found from seven collinear starts. The list's distances and energies, per Pa, are from rougher runs with fewer k-points, on the structure relaxed from parallel spins. With the full k-points, and relaxed only where that promised a gain, this state lies 1.4 meV per Pa below parallel spins. Relaxing this order promised next to no gain, so its structure is the one to which the parallel start relaxed. The list leaves out further states, from 0.0 up."]}}